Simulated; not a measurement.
{"series": "XPS lines: the passivants of one N vacancy (at N219, a vacancy of N) in a stack of Si₃N₄ on Si(001), by the passivant", "what_changes": "the passivant. The atom with the hole differs too, as each member says", "about": "These values are gathered from the members' own records, and the series may have further members that aren't given here. A pair of members is compared in the methods that have both. The methods disagree on it if two put it in opposite orders, each by more than any stated margin, and it's otherwise too close to tell if one is within that margin. Signs are counted likewise. A percentage is null where the mean size is within the margin. Agreement between methods doesn't show that they're right.", "quantities": [{"quantity": "the change that the defect makes in an atom's N 1s binding energy, in eV, with the defect in charge 0", "methods_and_checks": ["XPS binding energies by ΔSCF in VASP 6.6.1, with plane waves to 420 eV and PAW potentials, in the screened hybrid HSE06, the meta-GGA r²SCAN and the GGA PBEsol, each self-consistent. A binding energy is the total energy with one core electron taken from one atom, less the ground state's, with the atoms held. The valence electrons relax about the hole. The hole is spherical and has no spin, and the other core electrons are frozen, so there are no multiplets, spin–orbit splittings, satellites or widths. The structures were relaxed beforehand in our DFT code's HSE06. The runs have the one k-point (¼, ¼, ¼). The electron leaves the cell, and the hole's periodic images are removed by this study's own solution of Komsa and Pasquarello's model, with the layers' calculated optical permittivities. That leaves a lone hole at its nearest interface, with the thick layer on each side going on for ever, and with any layer of under 8.5 Å between them as it is. No layer has free carriers. The defect has the lowest form that a search found near its site, from starts that were built by rule or proposed by learned potentials. It's named as it was built, and its bonds show what it became. Only a few of the added and near atoms have a hole. Most near ones were picked for a bond to an added atom or for the largest change of their potential in our DFT code, so they aren't typical. Each charge has the spin that a search for lower electronic states found in our DFT code, and keeps it with the hole. Of the charges that stayed at the defect, those given are up to three that HSE06 has lowest as the Fermi level crosses the gap of Si, with the one at its top, and the neutral one of a bare O vacancy. None under −4 was tried, and those over +4 only for some impurities and added protons. The defect's own images are removed by that model too, with static permittivities, and its cell is lined up with the clean stack at the far atoms. Each binding energy is calculated as a difference from the same line in a gas, and put on an absolute scale by the measured N 1s at 405.56 eV in NH₃ (as given in Huang, J. Chem. Theory Comput., 20, 7990, 2024). A shift uses no measured value. The valence edge of Si is its bulk's, at the layer's middle in the clean stack, in each functional's own bands, and a crystal's includes spin–orbit coupling. Its distance from this cell's last filled level is our DFT code's, with r²SCAN's for PBEsol. A measurement from the Fermi level is higher by that level's height over the edge. Against measurements, this study's HSE06 values (r²SCAN's at metals) were off on average by 0.32 eV (28.4%) in 55 shifts of atoms at interfaces or defects (with the right sign in 50 of the 51 of 0.3 eV or more), 0.33 eV (12.1%) in 16 shifts between layers (with the right sign in 16 of the 16 of 0.3 eV or more) and 0.42 eV (42% of a typical shift of 1 eV) in 38 lines counted from another element's or from a metal's Fermi level. Our marks are 25% with nine right signs in ten for each of the first two groups, and 0.5 eV for the third. By those, the first misses. Without GeO₂'s values, whose miss led us to change Ge's PAW file, the first group was 0.29 eV (26.6%) off, and the first misses. 49 more measured values have no calculated one. A measured peak's assignment to a bonding is itself often inferred, and some were measured on another shell, as Ga's and Ge's 3d. As a test of the frozen core, HSE06's shifts between gas molecules were set against all-electron ΔSCF in PySCF: N 1s was, on average over 5 shifts, 0.07 eV (2%) off. Each value is one atom's, in one small model, and atoms of one bonding differ by a few tenths of an eV in a glass. The core is frozen but for the hole."], "members": [{"member": "a vacancy of N, with 2 F (built at N219), at interface 1: N225, 2.7 Å from the defect's centre, with bonds to three Si", "HSE06": 0.0, "r²SCAN": 0.01, "PBEsol": 0.0}, {"member": "a vacancy of N, with H (built at N219), 0.3 Å into the amorphous Si₃N₄ from interface 1: N211, 3.6 Å from the defect's centre, with bonds to three Si", "note": "With the defect in charge 0, H254 lies 1.5 Å from the site of N219, on which it was put.", "HSE06": 0.0, "r²SCAN": 0.01, "PBEsol": 0.0}], "agreement": {"margin": 0.1, "all methods": {"on_each_member's_sign": {"agree": 0, "disagree": 0, "too_close_to_tell": 2}, "on_each_pair's_order": {"agree": 0, "disagree": 0, "too_close_to_tell": 1}}, "r²SCAN against HSE06": {"on_each_member's_sign": {"agree": 0, "disagree": 0, "too_close_to_tell": 2}, "on_each_pair's_order": {"agree": 0, "disagree": 0, "too_close_to_tell": 1}, "mean_difference": 0.01, "mean_absolute_difference_as_percent_of_the_mean_size": null, "mean_absolute_difference_in_changes_between_members_as_percent_of_their_mean_size": null}, "PBEsol against HSE06": {"on_each_member's_sign": {"agree": 0, "disagree": 0, "too_close_to_tell": 2}, "on_each_pair's_order": {"agree": 0, "disagree": 0, "too_close_to_tell": 1}, "mean_difference": 0.0, "mean_absolute_difference_as_percent_of_the_mean_size": null, "mean_absolute_difference_in_changes_between_members_as_percent_of_their_mean_size": null}}}]}